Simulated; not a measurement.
{"formula": "CsTl2AtF2", "space_group": "P2_1/m", "property": "relaxed structure and formation energy", "method": {"name": "r²SCAN+rVV10", "program": "our DFT code", "known_error": "On compounds with a large volume per atom in our tests, it missed measured formation enthalpies by 0.06 eV per atom and volumes by 1.7% on average."}, "notes": ["The values with spin–orbit coupling rest on a further run, with no atom moved. All the others leave it out. In our tests on six compounds, our DFT code and VASP differed by 0.01 eV per atom on average in the coupling's effect on the formation energy.", "The hull is built from a list of measured and predicted phases of these elements, in the same method. Most of those were relaxed by a learned potential and then loosely by DFT, which in a few left the potential's cell as it was.", "A label such as Tl1 counts that element's sites, in the structure's order.", "Our list of phases has no other structure of this formula, so none was compared.", "Nearly all the compounds of At from which the hull is built are copies of like elements' compounds, so a missing competing phase is likelier than usual.", "Spin–orbit coupling, left out unless a result names it, is strong in At. In our r²SCAN tests it raised four astatides' formation energies by 0.2 eV per At atom, lowered KAtF₄'s by as much, and narrowed the astatides' gaps by up to 0.9 eV.", "Astatine has no stable isotope, so this crystal is radioactive.", "Without spin–orbit coupling, the gap in r²SCAN+rVV10 of a halide of Tl or Pb is typically about 10% too narrow.", "With spin–orbit coupling a gap in r²SCAN+rVV10 is usually too narrow, so it needn't be nearer the real one than the gap without."], "caution": "Some of these results are doubtful; see the notes after them.", "values": {"formation_energy_eV_per_atom": -1.795, "energy_above_hull_meV_per_atom": 4, "band_gap_eV": 2.87, "gap_is_direct": false, "least_direct_gap_eV": 2.97, "density_g_per_cm3": 7.14, "volume_Å3_per_atom": 30.61, "magnetic_order": "none", "formation_energy_with_spin_orbit_eV_per_atom": -1.715, "band_gap_with_spin_orbit_eV": 2.34, "least_direct_gap_with_spin_orbit_eV": 2.39, "dimensions_of_bonding": 3, "is_polar": false, "nearest_neighbours_Å": {"Tl–F": 2.42, "Cs–F": 2.9, "Tl–At": 3.49}, "neighbours": {"Cs": "4 F (2 at 2.90 and 2 at 2.94 Å), 3 Tl (1 at 3.72, 1 at 3.93 and 1 at 3.99 Å) and 3 At (1 at 4.00 and 2 at 4.05 Å) [1 more At at 4.45 Å]", "Tl1": "2 F at 2.46 Å (95° apart) and 1 At at 3.49 Å [distorted TlF₂At trigonal pyramid; 2 more F at 3.22 Å]", "Tl2": "2 F at 2.42 Å (80° apart), 4 At (1 at 3.50, 2 at 3.90 and 1 at 4.14 Å), 4 Tl (1 at 3.88, 1 at 4.16 and 2 at 4.23 Å) and 1 Cs at 3.99 Å [1 more Cs at 4.18 Å]", "At": "7 Tl at 3.49 to 4.23 Å and 3 Cs (1 at 4.00 and 2 at 4.05 Å)", "F": "2 Tl at 2.42 and 2.46 Å (120° apart) and 2 Cs at 2.90 and 2.94 Å"}, "shortest_distances_of_other_pairs_Å": {"Tl–Tl": 3.75}, "lowest_mixture_of_other_formulas": [{"formula": "Cs2TlF3", "space_group": "Cmcm", "share_of_atoms": 0.5, "formation_energy_eV_per_atom": -2.579, "structure_is_from": "Alexandria"}, {"formula": "TlAt", "space_group": "Cmcm", "share_of_atoms": 0.333, "formation_energy_eV_per_atom": -0.584, "structure_is_by_analogy": true}, {"formula": "TlF", "space_group": "Pbcm", "share_of_atoms": 0.167, "formation_energy_eV_per_atom": -1.889, "structure_is_from": "the Materials Project"}], "energy_above_that_mixture_meV_per_atom": 4}, "structure": {"cell": {"a": 7.197, "b": 6.739, "c": 7.619, "beta": 96.31}, "sites": [["Cs", "2e", 0.157, 0.25, 0.4629], ["Tl", "2e", 0.107, 0.25, 0.9716], ["Tl", "2e", 0.6126, 0.25, 0.2082], ["At", "2e", 0.6544, 0.25, 0.7548], ["F", "4f", 0.1281, 0.5192, 0.7561]], "relaxed_in": "r²SCAN+rVV10", "before_relaxation": {"source": "a guess, made by putting other elements into another crystal's structure, with its cell estimated from like compounds, by learned potentials and a fit to DFT's volumes", "space_group": "P2_1/m", "cell": {"a": 7.941, "b": 6.761, "c": 8.113, "beta": 103.84}, "sites": [["Cs", "2e", 0.1707, 0.25, 0.4263], ["Tl", "2e", 0.1223, 0.25, 0.9216], ["Tl", "2e", 0.6326, 0.25, 0.2214], ["At", "2e", 0.67, 0.25, 0.7997], ["F", "4f", 0.139, 0.501, 0.7142]]}}, "notes_on_the_results": {"notes": ["DFT reaches this structure both by itself and after a learned potential has taken the relaxation's first steps. No distortion of lower symmetry was looked for, except any that an order of spins or orbitals brings, so the crystal may be unstable against one.", "The crystal's relaxation moved far from the starting structure.", "The formation energy is relative to bcc Cs, hcp Tl, solid At₂ (a calculated form, as the solid has never been made) and F₂ molecules.", "No moments survive from a start with parallel spins.", "The band gap is indirect, from the zone-boundary point k = (0, 0.5, 0.5) to a point near k = (0.27, 0.35, −0.44). At their nearest, the two edges' k-points lie 0.29 Å⁻¹ apart. The least direct gap lies at a point near k = (0.25, 0.35, −0.45). Here k is in the reciprocal axes of the conventional cell."]}, "run_times": {"relaxation_and_ground_state": ["The learned potential PET-MAD, first guess at the structure, which DFT may not use (12 atoms): 18 s on 4 vCPUs (AMD EPYC).", "Our DFT code, r²SCAN+rVV10 single point, 3 runs (12 atoms): from 43 s (3×3×3 k-mesh) to 94 s (24 k-points, spin-polarised) on 4 vCPUs (Intel Xeon), summing to 3.8 min.", "Our DFT code, r²SCAN+rVV10 single point (12 atoms, 120 k-points): 24 s on 16 vCPUs (Intel Xeon).", "Our DFT code, r²SCAN+rVV10 relaxation, 5 runs (12 atoms): from 7 s (3×3×3 k-mesh, 2 steps) to 5.6 min (24 k-points, 33 steps) on 16 vCPUs, summing to 10 min.", "Our DFT code, r²SCAN+rVV10 single point with band energies, 3 runs (12 atoms, 24 k-points): from 9 s (bands at 86 k-points) to 14 s (bands at 65 k-points) on 16 vCPUs, summing to 36 s.", "Our DFT code, r²SCAN+rVV10+SOC single point with band energies, 2 runs (12 atoms, 3×3×3 k-mesh): 40 s (bands at 15 k-points) and 7.2 min (with a search for the band edges over many further k-points) on 16 vCPUs (AMD EPYC).", "Together these used 5.4 vCPU-hours."]}}